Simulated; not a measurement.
{"formula": "Na3Pb2NpS6", "space_group": "C2/m", "property": "magnetic ordering temperature, exchange couplings and magnons", "method": {"name": "r²SCAN fit to collinear orders' energies, with a classical Monte Carlo", "program": "The DFT code and UppASD 6.0.2", "known_error": "Our tests had too few crystals with such spins to give its error."}, "notes": ["These values belong to the calculated collinear order, which may well not be the real one, and another order would have others.", "The couplings are from the energies of collinear orders, with the relaxed crystal held. 10 runs were made, in cells of up to 24 atoms. The k-meshes have 32 to 45 points.", "The Curie–Weiss temperature is much rougher than an ordering temperature, and can have the wrong sign where couplings compete.", "With the same couplings, quantum spins S would have mean-field and Curie–Weiss temperatures (S + 1)/S times as large as these classical ones.", "The remaining notes are on the crystal's structure and ground state.", "A partly filled 5f shell has several states in r²SCAN, and a calculation can end in one that is up to 0.1 eV per atom above the lowest, with another gap and another ranking of the magnetic orders.", "The ground state's moments on neptunium are the spins alone, without the orbital moments that spin–orbit coupling brings. The real moments on neptunium, and their order, may be quite different, or they may vanish.", "r²SCAN puts the filled 5f levels of neptunium too high and the empty ones too low, so the real gap may be much wider than r²SCAN's.", "With spin–orbit coupling a gap in r²SCAN is usually too narrow, so it needn't be nearer the real one than the gap without.", "r²SCAN can choose the wrong magnetic order, or give one to a crystal that really has none."], "caution": "Some of these results are doubtful; see the notes after them.", "structure": {"cell": {"a": 7.198, "b": 12.407, "c": 6.94, "beta": 110.13}, "sites": [["Na", "2a", 0, 0, 0], ["Na", "4g", 0, 0.3277, 0], ["Pb", "4h", 0, 0.1688, 0.5], ["Np", "2d", 0, 0.5, 0.5], ["S", "4i", 0.2783, 0, 0.7268], ["S", "8j", 0.2322, 0.3486, 0.7376]], "relaxed_in": "r²SCAN", "starting_structure": "a calculated one from the Alexandria database"}, "values": {"neel_temperature_K": null}, "ground_state": {"method": "r²SCAN", "program": "dft", "energy_above_hull_meV_per_atom": 17, "magnetic_order": "antiferromagnetic"}, "notes_on_the_results": {"notes": ["Because of the f moments of Np, none of the figures below is given as a value.", "They are fitted to E = −Σ J e·e over pairs of unit vectors, so a positive J favours parallel spins. There are 5 couplings, out to 9.1 Å, which take in those of longer bonds. They have as many terms as there are energies, so nothing tests the fit. The spins are Np 2.0 μB, by the orders' net moments. Spin–orbit coupling is left out, and the functional describes the f moments of Np badly, so what follows may be far from the truth.", "The chief couplings in meV, each with the first atom's number of such neighbours and how their spins lie: Np–Np −0.27 (2 at 6.94 Å, opposed), +0.33 (4 at 7.17 Å, half opposed), −1.84 (2 at 7.20 Å, opposed), +0.01 (2 at 8.10 Å, parallel), −0.10 (4 at 9.08 Å, half opposed).", "All of one atom's couplings add up to: Np +4.23 meV. In such a sum each counts as positive where it favours this order. In the model, parallel spins lie 3.8 meV per spin above this order, with the structure held.", "Cooled in UppASD, the model ends in a spiral or canted state, 0.11 meV per spin below this order. That gain is 4.8% of the cooled state's energy. In that state the Np–Np pairs at 7.17 Å that are opposed in this order have a mean cosine of +0.07, and the Np–Np pairs at 7.17 Å that are parallel in this order have a mean cosine of +0.12.", "In a classical Monte Carlo (UppASD) the cooled state orders at 7.7 K, against 17 K in mean field. That state isn't the collinear order that was calculated. The Curie–Weiss temperature is −13 K for these classical spins."]}, "run_times": {"this_property": ["r²SCAN single point, 10 runs (24 atoms, spin-polarised): from 37 s (36 k-points) to 2.1 min (32 k-points) on 16 vCPUs (Intel Xeon), summing to 13 min.", "UppASD, classical Heisenberg Monte Carlo temperature scan with the model's ground state (2 spins and 14 couplings per cell, supercells of some thousands of spins): 41 s on 16 vCPUs (AMD EPYC).", "Together these used 3.5 vCPU-hours."]}}